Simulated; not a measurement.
{"step": "CH2CHCH(CH2)O* → CH2CCH(CH2)O* + H*", "face": "Ir(100)", "about": "Part of a network of reactions for the thermal atomic layer deposition of Ir on itself. The slab was cut from the crystal at rev-vdW-DF2's lattice (a = 3.859 Å), and is 7.7 Å thick, with its lowest 60% of atoms held. In rev-vdW-DF2 its surface energy is 22% above that of the lowest face that was tried, (111). In rev-vdW-DF2's tests of this slab with Cl, CO and an adatom, a finer k-mesh than the energies' moved an energy of adsorption by up to 0.009 eV (0.5%), a wider cell (where the site was the same) by 0.02 eV (0.9%), and more held layers by 0.06 eV (3.3%), where the percentages are of those energies' mean size. This face is as it was cut. A real clean Ir(100) takes on a denser, nearly hexagonal top layer, which many adsorbates undo, and which wasn't calculated.", "method": "Plane-wave PAW DFT in our DFT code. rev-vdW-DF2 made the structures and vibrations, from starts that learned potentials proposed, and r²SCAN+rVV10, optB88-vdW and RPBE are single points on those structures. optB88-vdW is close kin to rev-vdW-DF2, so their agreement shows little, and RPBE has no dispersion, so it binds large fragments too weakly. A star marks what is adsorbed. Each fragment is alone in its cell on a clean face, where a film that grows is crowded and rough. Energies are electronic, with no zero-point energy unless they say so. The slab is Ir80, with its lowest 48 atoms held, in a cell of 1.19 nm² by 25 Å, with a dipole correction. Its k-mesh is 2×2 shifted for structures and 3×3 shifted for energies, which are extrapolated from a Gaussian smearing of 0.2 eV. Each energy had a search for lower electronic states. rev-vdW-DF2's also tested for a magnet, and the other methods have spin only where it found one. Wavenumbers are with the slab held still, so by the reduced mass the stretch of a bond to one of its atoms is too low, by up to about half where that atom is much the lighter. Reactants and products are each at their lowest found, and apart, from runs that aren't among those timed here. Atoms count as bonded within 1.22 times the sum of their covalent radii plus 0.1 Å, and hollows of different stacking aren't told apart.", "search": "The learned potential PET-MAD began 18 scans and 40 guesses with the bonds half made, and refined the lowest, which it also tried at 24 other places. Another learned potential climbed from 32 copies of the lowest tops. DFT tried 2 of the lowest paths, and a lower one may exist. Moves between sites and conformers are taken to be faster than the step. One calculator jumped between all these structures, which is the likely cause of any warning on its trajectory's energy.", "known_errors": ["Against 15 barriers of small molecules on Ru, Rh, Ir and NiAl, derived from measurements (three are those of functionals that match molecular beams, one of them RPBE), the mean absolute error was 0.41 eV (46% of the mean size) in rev-vdW-DF2, 0.50 (55%) in r²SCAN+rVV10, 0.35 (39%) in optB88-vdW and 0.16 (18%) in RPBE. On average rev-vdW-DF2 put the 7 from the gas 0.56 eV (77%) too low, the 5 splittings on the surface 0.29 eV (31%) too low and the 3 recombinations 0.28 eV (22%) too high. In rev-vdW-DF2, 29 differences between them of over 0.2 eV (0.87 on average) were 58% off, and 86% had the right sign. So rev-vdW-DF2 missed our pass mark (0.2 eV and 25%, with differences under 50% off and 85% right in sign). RPBE met it. Trends between faces are barely tested. No measured case had a halogen, a precursor or a large ligand, or was on Mo or a silicide.", "A random 162 steps were searched again on PET-MAD alone, about three times as hard and from another seed. In rev-vdW-DF2 its top was over 0.1 eV lower (about 14% of a typical barrier) in 24, and that much higher in 11. Only 10 of the lower ones were converged saddles that lead to the products, and those were at most 0.5 eV lower.", "As a test of the program alone, VASP made r²SCAN+rVV10 single points on the same structures for 1099 steps of smaller fragments without spin. Its barriers differed from our DFT code's by a mean 0.004 eV (0.6% of their mean size), and by at most 0.03."], "outcome": "The top is a saddle that was converged on DFT's forces, with a negative curvature along its mode. DFT relaxations from its two sides gave the structures before and after it. Those could stop at 0.05 eV/Å, so either may be a shelf and no true minimum.", "top_above_the_reactants_eV": {"rev-vdW-DF2": 0.51, "r²SCAN+rVV10": 0.52, "optB88-vdW": 0.59, "RPBE": 0.5, "range": "0.09 eV, 17% of their mean size (0.08 eV without RPBE)"}, "reaction_energy_eV": {"rev-vdW-DF2": -0.09, "r²SCAN+rVV10": -0.13, "optB88-vdW": -0.01, "RPBE": -0.09, "range": "0.12 eV, of values near zero (0.12 eV without RPBE)", "signs": "too near zero to tell"}, "rates": {"about": "By transition-state theory, at kT/h over the highest in free energy of the top and the two sides, with no tunnelling, diffusion or count of equivalent paths. Where two fragments meet, a constant is per site, and is to be multiplied by both coverages. The adsorbate's atoms vibrate harmonically on a rigid slab, with imaginary modes and those under 50 cm⁻¹ raised to that, which understates the entropy of what is loosely bound.", "°C": [200, 300, 400], "forward": {"rev-vdW-DF2_zero_point_change_to_the_top_eV": -0.18, "rev-vdW-DF2_prefactor_over_the_top_at_300_°C_per_s": "8.2e+12", "log10_rate_constant_per_s": {"rev-vdW-DF2": [9.3, 10.0, 10.5], "r²SCAN+rVV10": [9.2, 9.9, 10.4], "optB88-vdW": [8.4, 9.2, 9.9], "RPBE": [9.4, 10.1, 10.6], "range": [1.0, 0.9, 0.7], "range_without_RPBE": [0.9, 0.8, 0.6]}}, "backward": {"rev-vdW-DF2_zero_point_change_to_the_top_eV": 0.0, "rev-vdW-DF2_prefactor_over_the_top_at_300_°C_per_s": "8.0e+12", "log10_rate_constant_per_s": {"rev-vdW-DF2": [6.5, 7.7, 8.5], "r²SCAN+rVV10": [5.9, 7.2, 8.1], "optB88-vdW": [6.5, 7.6, 8.4], "RPBE": [6.6, 7.7, 8.5], "range": [0.7, 0.5, 0.4], "range_without_RPBE": [0.6, 0.5, 0.4]}}}, "in_rev-vdW-DF2": {"apart": {"CH2CHCH(CH2)O*": "C to 1 Ir (×3); O to 2 Ir", "CH2CCH(CH2)O*": "C to 1 Ir (×2); C to 2 Ir; O to 1 Ir", "H*": "H to 2 Ir"}, "along_the_path": {"before": {"eV_against_the_top_on_the_structures_mesh": -0.22, "parting_C4–H5_Å": 1.12, "bonded": "C to 1 Ir (×3); O to 1 Ir"}, "top": {"eV_against_the_top_on_the_structures_mesh": 0.0, "parting_C4–H5_Å": 1.51, "bonded": "C to 1 Ir (×2); C to 2 Ir; H to 1 Ir; O to 1 Ir"}, "after": {"eV_against_the_top_on_the_structures_mesh": -0.59, "parting_C4–H5_Å": 2.77, "bonded": "C to 1 Ir (×2); C to 2 Ir; H to 2 Ir; O to 1 Ir"}}, "at_the_top": {"bonds_to_the_slab_Å": {"C1–Ir(s)": [2.16], "C4–Ir(s)": [2.14, 2.17], "H5–Ir(s)": [1.66], "C8–Ir(s)": [2.1], "O11–Ir(s)": [1.95]}, "own_bonds_Å": {"C1–C4": 1.43, "C4–C6": 1.54, "C6–C8": 1.53, "C6–O11": 1.41}, "bader_charge_e": -0.6, "bader_charges_e": {"C1": -0.11, "C4": -0.22, "C6": 0.55, "C8": -0.13, "O11": -0.91}, "work_function_eV": {"clean": 5.81, "with_it": 5.16}, "d_band_centre_of_the_bonded_atoms_when_clean_eV": -2.02, "largest_move_of_a_slab_atom_Å": 0.19, "wavenumbers_cm-1": "765i 149 170 234 269 388 418 441 491 501 529 569 655 718 734 831 903 931 971 1047 1065 1087 1201 1214 1274 1373 1404 1913 2838 2946 2963 3004 3050", "structure_Å": "C1 0.00 0.00 2.15; H2 -0.75 -0.33 2.88; H3 0.28 1.06 2.26; C4 0.97 -0.95 1.70; H5 2.36 -0.37 1.81; C6 1.03 -2.33 2.39; H7 1.16 -2.16 3.49; C8 -0.25 -3.12 2.13; H9 -1.13 -2.63 2.56; H10 -0.15 -4.13 2.57; O11 2.15 -3.09 2.00; Ir(s) -0.48 -0.58 0.13; Ir(s) 2.39 -0.53 0.16; Ir(s) -0.48 -3.35 0.05; Ir(s) 2.33 -3.36 0.08"}}, "run_times": ["a search for a fragment's poses with the learned potential PET-MAD (91 atoms): 749 s on 16 vCPUs (Intel Xeon).", "a search for a step's saddles with the learned potential PET-MAD (91 atoms): 1,541 s on 16 vCPUs (Intel Xeon).", "rev-vdW-DF2 search for a saddle and its ends in our DFT code, with the learned potential PET-MAD choosing the steps (91 atoms): 926 s on 16 vCPUs (Intel Xeon).", "rev-vdW-DF2 relaxation of a slab in our DFT code (80 atoms): 58 s on 16 vCPUs (Intel Xeon).", "rev-vdW-DF2 single point on a slab in our DFT code, with a search for lower electronic states, 3 runs (80 to 91 atoms): 29 to 641 s each on 16 vCPUs (AMD EPYC).", "r²SCAN+rVV10 single point on a slab in our DFT code, with a search for lower electronic states, 2 runs (80 to 91 atoms): 193 to 260 s each on 16 vCPUs (AMD EPYC).", "optB88-vdW single point on a slab in our DFT code, with a search for lower electronic states, 2 runs (80 to 91 atoms): 49 to 74 s each on 16 vCPUs (AMD EPYC).", "RPBE single point on a slab in our DFT code, with a search for lower electronic states, 2 runs (80 to 91 atoms): 56 to 180 s each on 16 vCPUs (AMD EPYC, Intel Xeon).", "searches for saddles and their ends with a learned potential, and not DFT (91 atoms): 19 s on one shared H100.", "rev-vdW-DF2 force constants of an adsorbate by finite differences in our DFT code, 2 runs (91 atoms): 697 to 1,375 s each on 16 vCPUs (AMD EPYC, Intel Xeon)."]}